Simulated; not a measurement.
{"formula": "Sc3GeTe2", "space_group": "C2/c", "property": "electric field gradients and quadrupole couplings", "method": {"name": "r²SCAN", "program": "dft", "known_error": "In our tests on 74 crystals, 83 quadrupole couplings of various elements lay typically 10% from the measured ones, and within 25% four times in five, though small ones can be far off."}, "notes": ["The gradients are for atoms at rest. Vzz is the tensor's principal value of largest size. A coupling is the size of eQVzz/h, for the isotope's tabulated quadrupole moment Q (Stone, IAEA, INDC(NDS)-0833, 2021). A site's number counts its element's sites in the structure's order.", "Spin–orbit coupling is left out, which can move the gradients at and beside Te. In our tests it moved some heavy elements' by next to nothing, and Bi's in Bi₂Se₃ by over half."], "caution": "Some of these results are doubtful; see the notes after them.", "values": {"sites": {"Sc1": {"Vzz_1e21_V_per_m2": -2.87, "asymmetry": 0.08, "Vzz_axis": "towards a neighbouring Ge", "isotope": "45Sc", "quadrupole_coupling_size_MHz": 15.3, "highest_NQR_line_MHz": 3.27}, "Sc2": {"Vzz_1e21_V_per_m2": 1.29, "asymmetry": 0.4, "Vzz_axis": "towards a neighbouring Te", "isotope": "45Sc", "quadrupole_coupling_size_MHz": 6.86, "highest_NQR_line_MHz": 1.45}, "Ge": {"Vzz_1e21_V_per_m2": -1.87, "asymmetry": 0.07, "isotope": "73Ge", "quadrupole_coupling_size_MHz": 8.85, "highest_NQR_line_MHz": 1.47}, "Te1": {"Vzz_1e21_V_per_m2": -2.2, "asymmetry": 0.16}, "Te2": {"Vzz_1e21_V_per_m2": 5.28, "asymmetry": 0.2}}}, "structure": {"cell": {"a": 7.136, "b": 12.201, "c": 7.039, "beta": 109.74}, "sites": [["Sc", "4c", 0.25, 0.25, 0], ["Sc", "8f", 0.2117, 0.072, 0.4942], ["Ge", "4e", 0, 0.9099, 0.25], ["Te", "4e", 0, 0.2587, 0.25], ["Te", "4e", 0, 0.5808, 0.25]], "relaxed_in": "r²SCAN", "starting_structure": "a calculated one from the Alexandria database"}, "ground_state": {"method": "r²SCAN", "program": "dft", "energy_above_hull_meV_per_atom": 18, "magnetic_order": "none"}, "notes_on_the_results": {"notes": ["At Ge, Te1 and Te2, a coarser mesh of k-points may change the gradient by up to a quarter, or by 0.04 × 10²¹ V/m² where it is small.", "The remaining notes are on the crystal's structure and ground state.", "The crystal lies 18 meV per atom above another structure of this formula, one from Alexandria in space group Fddd."]}, "run_times": {"this_property": ["r²SCAN single point with electric field gradients, 2 runs (12 atoms): 13 s (288 k-points) and 32 s (9×9×9 k-mesh) on 16 vCPUs (AMD EPYC)."]}}